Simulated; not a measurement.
{"title": "On α-AlF₃(01-12) at its sixfold site, TiCl₄ hands one Cl to one Al atom that has 1 already, and leaves with one of the surface's halogen atoms", "sort": "barrier of a ligand exchange", "process": "A model of a step in thermal atomic layer etching. Materials and reagents are varied systematically, so this pair needn't be a known or workable etch.", "equation": "F* + TiCl₄ → Cl* + TiFCl₃", "notation": "A star marks what is bound to the surface. Each gas is the one written molecule, though some would condense or form dimers, as those of Al and Ga do strongly.", "surface": "α-AlF₃(01-12) at its sixfold site. The reacting atom is one of the top Al atoms, chosen for its bonds to F. Before any exchange it has 6 F as neighbours, of which 1 F is terminal. Only paths that hand the ligand to that atom were searched. It already carries 1 Cl in place of as many of the surface's F, in the lowest form that a search with the potential and DFT's relaxations found.", "series": [{"series": "On fluorides and fluorinated surfaces, TiCl₄ hands one Cl to a metal atom that has 1 already, and leaves with one of the surface's halogen atoms", "what_changes": "the surface", "here": "α-AlF₃(01-12) at its sixfold site"}, {"series": "On surfaces of AlF₃, TiCl₄ hands one Cl to a metal atom that has 1 already, and leaves with one of the surface's halogen atoms", "what_changes": "the face or the site", "here": "α-AlF₃(01-12) at its sixfold site"}, {"series": "On α-AlF₃(01-12) at its sixfold site, a reagent hands one Cl to one Al atom that has 1 already, and leaves with one of the surface's halogen atoms", "what_changes": "the reagent", "here": "TiCl₄"}, {"series": "On α-AlF₃(01-12) at its sixfold site, TiCl₄ hands one Cl after another to one Al atom", "what_changes": "the number that the atom has already", "here": 1}], "method": {"slab": "The slab was cut from the crystal, at r²SCAN+rVV10's lattice, as a stoichiometric and nonpolar one whose ending the learned potential PET-MAD chose. Both its sides were relaxed in r²SCAN+rVV10 before its lowest atoms were held. For this record DFT relaxed all but the 56 held atoms of the slab's 192 (Al₄₈ClF₁₄₃), in a periodic cell of 13.87 by 13.87 Å at 88° (1.92 nm²) that is 27.5 Å high.", "dft": "Plane-wave PAW DFT, with a cutoff of 570 eV (around which the plane waves fade out), the Γ point alone, Gaussian smearing of 0.02 eV and a dipole correction. Each gas is one molecule in a box, at the same cutoff. Structures were converged on r²SCAN+rVV10's own forces, to 0.03 eV/Å unless a doubt says otherwise, by our optimiser, in which a learned potential only chooses the next point. Each energy is then a single point with a search for lower electronic states, magnetic ones included. The values in HSE06-D3(BJ), rev-vdW-DF2, RPBE and ωB97M-V are such single points on r²SCAN+rVV10's structures, and not those methods' own minima or saddles. RPBE has no dispersion term, so can put a state that dispersion binds, as it does a large adsorbed molecule, far too high.", "search": "Paths were searched with the potential PET-MAD (PET-MAD-S 1.6, learned from r²SCAN without spin), with D3(BJ) added. From 64 choices of reacting atoms it relaxed 160 poses with the bonds half made, tried to climb from 32 of them to saddles, and drove the bonds from 20 other starts, and found 10 paths, repeats included. The choices were of these sorts: Ti goes to a bridging F of the same Al atom; Ti goes to a bridging F that isn't bonded to that Al atom; Ti goes to a terminal F that isn't bonded to that Al atom. 2 of the lowest paths were then tried in DFT. The record gives one that runs downhill from the gas if there is one, and otherwise the lowest, preferring those without side reactions. A lower path, or another reaction altogether, may exist. Any barrier between the gas and the path's start wasn't searched for in DFT. Where a path's products lie above its saddle, it was ranked mostly by their energy in the potential.", "zero_point_terms": "They are harmonic, from the vibrations of 19 atoms at and around the reacting bonds, with all the others held.", "warnings": "The optimiser's points go through the program's interface for dynamics, which can warn of a trajectory's energy whenever the search jumps to an unrelated structure. A real change of electronic state at a given structure shows against its single point, and is then listed as a doubt."}, "known_errors": ["This sort missed our check against the temperatures at which chlorosilanes begin to exchange Cl for F on fluoride powders, which tests only an order. Over 14 cases, the path's highest point over the free reagent in r²SCAN+rVV10 put 16 of 22 like pairs (73%) in the measured order, where the mark was 75% and chance gives 50%. No other reagent or sort of surface was tested. Si(CH₃)₄, which doesn't react, lay above SiCl₄ on 5 of the 5 fluorides that have both values, where the mark was 5 of 6. No single step's measured barrier was found.", "A search with twice the effort and another seed led DFT to a highest saddle or a product over 0.1 eV lower in 8 of 28 repeated cases (by up to 1.19 eV), and to another sort of outcome in 3. On bare oxides alone, it found a lower one in 4 of 7. A finer k-mesh changed 14 cases' energies by 0.003 eV on average (0.4% of their mean size), and by at most 0.01.", "Molecules and crystals passed our check of the changes between like cases, against measured or tabulated enthalpies, which include the vibrations that these energies lack. r²SCAN+rVV10's mean errors, with their shares of the enthalpies' mean size, were 0.17 eV (5%) for 19 sublimations of halides, 0.10 eV (9%) for 13 gaseous dimers and adducts, 0.31 eV (33%) for 9 gas reactions that each exchange two to four F for Cl (half of it from InF₃ alone) and 0.33 eV (35%) for 4 reactions that form gaseous acetylacetonates. In the first two groups its values mostly lie above the enthalpies. On r²SCAN+rVV10's structures the four shares were 4, 8, 50 and 52% in HSE06-D3(BJ); 11, 10, 39 and 46% in rev-vdW-DF2; 43, 42, 41 and 53% in RPBE; 4, 5, 35 and 24% in ωB97M-V.", "Energies are electronic ones, extrapolated to no smearing, with no zero-point, thermal or entropy terms and no spin–orbit coupling. They hold for this slab and coverage, and the slab's size wasn't varied for this case.", "No deeper bound state was searched for in this case."], "doubts": ["Some of these results are doubtful; see the notes after them."], "reacting_bonds": {"site_and_mechanism": "Ti goes to a terminal F that isn't bonded to that Al atom", "bonds_to_form": ["Cl194–Al18", "Ti193–F183"], "bonds_to_break": ["Ti193–Cl194"], "bonds_free_to_break_or_stay": ["F183–Al48"]}, "outcome": "No saddle was found, and the barrier is unknown. A rough scan of the bonds' lengths rose 0.47 eV above both the path's start and the products apart.", "values": [{"quantity": "barrier", "definition": "No saddle was found, in r²SCAN+rVV10. The other methods didn't test that.", "eV": null}, {"quantity": "adsorption energy", "definition": "The energy of the adsorbed complex less that of the reactants apart. It's negative where the gas binds. That state is a chemically bound adduct, with Ti193–F180 formed. Only places near the reacting sites were searched.", "eV": {"r²SCAN+rVV10": -1.63, "HSE06-D3(BJ)": -1.51, "rev-vdW-DF2": -1.24, "RPBE": 0.06, "ωB97M-V": -1.57}, "agreement": "The slab's 4 methods with dispersion agree on the sign, and span 0.39 eV, or 24% of r²SCAN+rVV10's value. RPBE, without dispersion, has the opposite sign to r²SCAN+rVV10.", "zero_point_term_to_add_eV": {"r²SCAN+rVV10": 0.04}}, {"quantity": "reaction energy", "definition": "The energy of the products apart less that of the reactants apart. It's negative where the step releases energy. The surface after was relaxed from this path's end, and may not be in its lowest form.", "eV": {"r²SCAN+rVV10": 0.14, "HSE06-D3(BJ)": 0.1, "rev-vdW-DF2": 0.13, "RPBE": 0.16, "ωB97M-V": 0.07}, "agreement": "The slab's 4 methods with dispersion agree on the sign, and span 0.07 eV, or 50% of r²SCAN+rVV10's value. RPBE, without dispersion, has the same sign as r²SCAN+rVV10.", "zero_point_term_to_add_eV": {"r²SCAN+rVV10": -0.01}}], "notes": ["Once the gas had left, the ligand moved to another atom, from Al18 to Al48."], "states": {"about": "All of these are r²SCAN+rVV10's, unless a key names another method. An atom's number is its place in the cell, and a bonded neighbour is any atom within about 1.3 times the sum of the covalent radii, which at a saddle can be a mere contact. Energies count from the surface before the step, with any arriving gas far away. A slab's gap and edges are those of the whole thin slab at its k-points, surface states and underside included, so they aren't the material's own. Where a molecule has no bound empty level, its LUMO is a state of its box. The dipole is the whole cell's, and is positive where its positive end is on top.", "in_order": [{"state": "the surface before the step", "is": "a minimum", "lengths_Å": {"F183–Al48": 1.66}, "bonded_neighbours_Å": {"Al18": "F65 1.83, F117 1.84, F105 1.84, F104 1.85, F61 1.91, Cl192 2.14", "Al48": "F183 1.66, F167 1.83, F172 1.84, F79 1.85, F176 1.86, F160 1.90", "F183": "Al48 1.66"}, "bader_charges_e": {"Al18": 2.63, "Al48": 2.66, "F183": -0.87}, "gap_eV": {"r²SCAN+rVV10": 5.27, "HSE06-D3(BJ)": 6.19}, "band_edges_from_the_vacuum_eV": {"r²SCAN+rVV10": {"highest_filled": -8.7, "lowest_empty": -3.43}, "HSE06-D3(BJ)": {"highest_filled": -9.37, "lowest_empty": -3.18}}, "dipole_e_Å": -0.01}, {"state": "the arriving gas", "is": "a molecule of TiCl₄", "lengths_Å": {"Ti193–Cl194": 2.17}, "bonded_neighbours_Å": {"Ti193": "Cl194 2.17, Cl197 2.17, Cl196 2.17, Cl195 2.17", "Cl194": "Ti193 2.17"}, "bader_charges_e": {"Ti193": 2.03, "Cl194": -0.51}, "homo_lumo_gap_eV": {"r²SCAN+rVV10": 4.07, "HSE06-D3(BJ)": 5.11}}, {"state": "the adsorbed complex", "is": "a minimum off the path, the lowest that was found with the gas whole, which may lie at another site", "energy_eV": -1.63, "lengths_Å": {"Ti193–Cl194": 2.37, "Ti193–F180": 1.99, "Cl194–Al34": 2.46}, "bonded_neighbours_Å": {"Al34": "F150 1.77, F149 1.78, F174 1.78, F151 1.80, F153 1.81, Cl194 2.46", "F180": "Al35 1.75, Ti193 1.99", "Ti193": "F180 1.99, Cl195 2.15, Cl196 2.15, Cl197 2.37, Cl194 2.37", "Cl194": "Ti193 2.37, Al34 2.46"}, "bader_charges_e": {"Al34": 2.65, "F180": -0.82, "Ti193": 2.11, "Cl194": -0.62, "sum over the atoms from the gas": 0.03}, "gap_eV": {"r²SCAN+rVV10": 2.5, "HSE06-D3(BJ)": 3.61}, "dipole_e_Å": 0.69, "other_bonds_since_the_reactants": "Al34–Cl194, Al47–Cl197 and F180–Ti193 formed"}, {"state": "the path's start", "is": "a minimum", "energy_eV": -1.55, "lengths_Å": {"Cl194–Al18": 4.23, "Ti193–F183": 1.99, "Ti193–Cl194": 2.35, "F183–Al48": 1.74}, "other_bonds_since_the_reactants": "Al29–Cl194 and Al47–Cl197 formed"}, {"state": "the path's end", "is": "no minimum, but the point to which the atoms were dragged", "energy_eV": 0.6, "lengths_Å": {"Cl194–Al18": 2.8, "Ti193–F183": 1.85, "Ti193–Cl194": 3.78, "F183–Al48": 1.89}, "other_bonds_since_the_reactants": "Al29–Cl194 formed"}, {"state": "the surface after the step", "is": "a minimum", "lengths_Å": {"Cl194–Al18": 4.62}, "bonded_neighbours_Å": {"Al18": "F65 1.83, F117 1.84, F105 1.84, F104 1.85, F61 1.91, Cl192 2.14", "Al48": "F167 1.83, F172 1.84, F79 1.85, F176 1.85, F160 1.91, Cl194 2.14", "Cl194": "Al48 2.14"}, "bader_charges_e": {"Al18": 2.63, "Al48": 2.63, "Cl194": -0.81}, "gap_eV": {"r²SCAN+rVV10": 5.22, "HSE06-D3(BJ)": 6.14}, "band_edges_from_the_vacuum_eV": {"r²SCAN+rVV10": {"highest_filled": -8.66, "lowest_empty": -3.44}, "HSE06-D3(BJ)": {"highest_filled": -9.33, "lowest_empty": -3.19}}, "dipole_e_Å": -0.02, "other_bonds_since_the_reactants": "Al48–Cl194 formed"}, {"state": "the leaving gas", "is": "a molecule of TiCl₃F", "lengths_Å": {"Ti193–F183": 1.74}, "bonded_neighbours_Å": {"F183": "Ti193 1.74", "Ti193": "F183 1.74, Cl195 2.18, Cl196 2.18, Cl197 2.18"}, "bader_charges_e": {"F183": -0.59, "Ti193": 2.13}, "homo_lumo_gap_eV": {"r²SCAN+rVV10": 4.17, "HSE06-D3(BJ)": 5.21}}]}, "structures": {"about": "Positions in Å of the reacting groups and the atoms that hold them, with the vacuum along +z. The minima and saddles are r²SCAN+rVV10's. The slab is periodic in its plane, so two bonded atoms may be printed a cell apart.", "the path's start": "Al18 10.76 0.44 14.82; Al29 10.69 -3.05 14.70; Al47 14.25 0.37 14.71; Al48 14.19 -3.12 14.74; F61 11.06 0.05 13.03; F65 12.53 0.06 15.02; F79 12.44 -2.80 14.40; F104 11.20 2.17 14.36; F105 9.03 0.71 14.29; F117 10.42 -1.33 14.99; F160 14.45 -3.52 13.00; F167 15.96 -3.40 15.06; F172 13.84 -4.87 15.09; F176 14.53 -1.39 14.39; F183 13.97 -2.77 16.43; Cl192 10.34 0.96 16.87; Ti193 13.10 -1.84 17.97; Cl194 11.25 -3.05 17.17; Cl195 11.99 -0.63 19.37; Cl196 14.23 -3.05 19.34; Cl197 14.44 -0.08 17.16", "the surface after the step": "Al18 10.82 0.40 14.91; Al29 10.64 -3.05 14.53; Al47 14.25 0.41 14.53; Al48 14.14 -3.07 14.92; F61 11.07 0.00 13.07; F65 12.61 0.09 15.07; F79 12.39 -2.84 14.38; F104 11.19 2.13 14.37; F105 9.06 0.62 14.40; F117 10.52 -1.40 15.13; F160 14.40 -3.46 13.07; F167 15.94 -3.37 15.09; F172 13.84 -4.87 15.12; F176 14.53 -1.33 14.39; Cl192 10.46 0.97 16.95; Cl194 13.74 -2.53 16.95"}, "notes_on_the_results": {"doubts": ["Another proposed path, which might be lower, came to nothing in DFT. The path has a hump, at which no saddle was found."]}, "run_times": ["search for low forms with the learned potential PET-MAD and D3(BJ), 2 runs (192 atoms): 1,493 to 2,279 s each on 16 vCPUs (AMD EPYC, Intel Xeon).", "r²SCAN+rVV10 relaxation, with the learned potential PET-MAD choosing the steps, 8 runs (192 to 197 atoms): 77 to 1,812 s each on 16 vCPUs (AMD EPYC, Intel Xeon).", "r²SCAN+rVV10 single point, with a search for lower electronic states, 10 runs (192 to 197 atoms): 86 to 392 s each on 16 vCPUs (AMD EPYC, AMD EPYC 9755, Intel Xeon, Intel Xeon Platinum 8259CL).", "search for a molecule's low forms with the learned potential OrbMol-v2, 2 runs (5 atoms): 14 to 16 s each on 8 vCPUs (AMD EPYC).", "search for the step's paths with the learned potential PET-MAD and D3(BJ) (197 atoms): 5,797 s on 16 vCPUs (Intel Xeon).", "r²SCAN+rVV10 relaxation of a molecule in the DFT code, with the learned potential PET-MAD choosing the steps, 3 runs (5 atoms): 20 to 28 s each on 8 vCPUs (AMD EPYC).", "r²SCAN+rVV10 single point of a molecule in the DFT code, with a search for lower electronic states, 5 runs (5 atoms): 30 to 44 s each on 8 vCPUs (AMD EPYC, AMD EPYC 9755).", "r²SCAN+rVV10 search for saddles and their ends in the DFT code, with the learned potential PET-MAD choosing the steps (197 atoms): 8,627 s on 16 vCPUs (Intel Xeon).", "rev-vdW-DF2 single point of a molecule in the DFT code, with a search for lower electronic states, 4 runs (5 atoms): 15 to 27 s each on 8 vCPUs (AMD EPYC).", "RPBE single point of a molecule in the DFT code, with a search for lower electronic states, 4 runs (5 atoms): 8 to 14 s each on 8 vCPUs (AMD EPYC).", "HSE06-D3(BJ) single point of a molecule in the DFT code, with a search for lower electronic states, 2 runs (5 atoms): 21 to 23 s each on 8 vCPUs (AMD EPYC).", "ωB97M-V single point of a molecule in the DFT code, with a search for lower electronic states, 2 runs (5 atoms): 53 to 58 s each on 8 vCPUs (AMD EPYC).", "rev-vdW-DF2 single point, with a search for lower electronic states, 4 runs (192 atoms): 57 to 157 s each on 16 vCPUs (AMD EPYC, Intel Xeon).", "RPBE single point, with a search for lower electronic states, 4 runs (192 atoms): 40 to 130 s each on 16 vCPUs (AMD EPYC, Intel Xeon).", "HSE06-D3(BJ) single point, with a search for lower electronic states, 2 runs (192 atoms): 17 to 21 s each on one H100.", "ωB97M-V single point, with a search for lower electronic states, 2 runs (192 atoms): 41 to 46 s each on one H100.", "rev-vdW-DF2 single points on 2 structures in the DFT code, with a search for lower electronic states (197 atoms): 142 s on 16 vCPUs (AMD EPYC).", "RPBE single points on 2 structures in the DFT code, with a search for lower electronic states (197 atoms): 100 s on 16 vCPUs (AMD EPYC).", "HSE06-D3(BJ) single points on 2 structures in the DFT code, with a search for lower electronic states (197 atoms): 56 s on one H100.", "ωB97M-V single points on 2 structures in the DFT code, with a search for lower electronic states (197 atoms): 87 s on one H100.", "r²SCAN+rVV10 force constants by finite differences in the DFT code, 3 runs (192 to 197 atoms): 1,042 to 3,678 s each on 16 vCPUs (AMD EPYC, Intel Xeon).", "r²SCAN+rVV10 force constants by finite differences in the DFT code, 2 runs (5 atoms): 84 to 97 s each on 8 vCPUs (AMD EPYC).", "HSE06-D3(BJ) single point, with a search for lower electronic states, 2 runs (192 atoms): 16 to 17 s each on one H200.", "ωB97M-V single point, with a search for lower electronic states, 2 runs (192 atoms): 45 to 48 s each on one H200.", "r²SCAN+rVV10 relaxation of a molecule in the DFT code, with the learned potential OrbMol-v2 choosing the steps, 2 runs (5 atoms): 15 to 17 s each on 16 vCPUs (AMD EPYC).", "HSE06-D3(BJ) single point of a molecule in the DFT code, with a search for lower electronic states (5 atoms): 10 s on one H100.", "ωB97M-V single point of a molecule in the DFT code, with a search for lower electronic states, 2 runs (5 atoms): 13 to 16 s each on one H200.", "HSE06-D3(BJ) single point of a molecule in the DFT code, with a search for lower electronic states (5 atoms): 14 s on one H200."]}